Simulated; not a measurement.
{"formula": "Sc2CuGe2", "space_group": "C2/m", "property": "relaxed structure and formation energy", "method": {"name": "r²SCAN", "program": "dft", "known_error": "On alloys and other crystals with few anions or none in our tests, it missed measured formation enthalpies by 0.05 eV per atom and volumes by 1.5% on average. Its competing phases and elements may have used any of our builds. Put on one zero, their energies agreed within 0.13 meV per atom in nine of ten, but about one magnetic run in fifty ended in another state."}, "notes": ["A learned potential took the relaxation's first steps, and DFT finished it. No distortion of lower symmetry was looked for, except any that an order of spins or orbitals brings, so the crystal may be unstable against one.", "The hull is built from a list of measured and predicted phases of these elements, in the same method. Most of those were relaxed by a learned potential and then loosely by DFT, which in a few left the potential's cell as it was.", "In our tests the cohesive energies of 22 transition metals missed by 0.4 eV per atom on average, and a compound carries its elements' errors in proportion.", "The states at the Fermi level are averaged over about 0.1 eV.", "A label such as Sc1 counts that element's sites, in the structure's order.", "The formation energy is relative to hcp Sc (ferromagnetic in r²SCAN, unlike the real metal; the moments lower that metal by about 40 meV per Sc atom), fcc Cu and diamond Ge.", "Our list of phases has no other structure of this formula, so none was compared."], "caution": "Some of these results are doubtful; see the notes after them.", "structure": {"cell": {"a": 10.052, "b": 4.05, "c": 9.656, "beta": 117.77}, "sites": [["Sc", "4i", 0.0029, 0, 0.3258], ["Sc", "4i", 0.1841, 0, 0.1009], ["Cu", "4i", 0.2828, 0, 0.647], ["Ge", "4i", 0.3564, 0, 0.4273], ["Ge", "4i", 0.4714, 0, 0.1165]], "relaxed_in": "r²SCAN", "before_relaxation": {"source": "a calculated one from the Alexandria database", "space_group": "C2/m", "cell": {"a": 10.093, "b": 4.089, "c": 9.674, "beta": 117.49}, "sites": [["Sc", "4i", 0.0024, 0, 0.3251], ["Sc", "4i", 0.1826, 0, 0.0998], ["Cu", "4i", 0.2829, 0, 0.6493], ["Ge", "4i", 0.3563, 0, 0.4272], ["Ge", "4i", 0.4687, 0, 0.1158]]}}, "values": {"formation_energy_eV_per_atom": -0.733, "energy_above_hull_meV_per_atom": 49, "cohesive_energy_eV_per_atom": 4.68, "band_gap_eV": 0.0, "states_at_fermi_level_per_eV_per_atom": 0.47, "unenhanced_sommerfeld_coefficient_mJ_per_K2_per_mol_of_atoms": 1.1, "density_g_per_cm3": 5.7, "volume_Å3_per_atom": 17.39, "magnetic_order": "ferromagnetic", "kind_of_order_is_decided_in_this_method": false, "net_moment_μB_per_formula_unit": 0.39, "dimensions_of_bonding": 3, "is_polar": false, "nearest_neighbours_Å": {"Cu–Ge": 2.37, "Sc–Ge": 2.77}, "neighbours": {"Sc1": "7 Ge at 2.77 to 3.22 Å, 4 Cu (2 at 2.88, 1 at 3.00 and 1 at 3.07 Å) and 5 Sc at 3.39 to 3.65 Å", "Sc2": "6 Ge at 2.80 to 3.00 Å, 2 Cu at 3.06 Å and 7 Sc at 3.28 to 3.65 Å", "Cu": "4 Ge (2 at 2.37, 1 at 2.46 and 1 at 2.55 Å) and 6 Sc at 2.88 to 3.07 Å", "Ge1": "3 Cu (2 at 2.37 and 1 at 2.55 Å), 1 Ge at 2.55 Å and 5 Sc (1 at 2.80, 2 at 2.93 and 2 at 2.94 Å)", "Ge2": "1 Cu at 2.46 Å, 1 Ge at 2.57 Å and 7 Sc at 2.77 to 3.00 Å"}, "shortest_distances_of_other_pairs_Å": {"Cu–Cu": 3.29}, "lowest_mixture_of_other_formulas": [{"formula": "ScCuGe", "space_group": "P6_3mc", "share_of_atoms": 0.6, "formation_energy_eV_per_atom": -0.708, "structure_is_by_analogy": true}, {"formula": "ScGe", "space_group": "Cmcm", "share_of_atoms": 0.4, "formation_energy_eV_per_atom": -0.895, "structure_is_from": "the Materials Project"}], "energy_above_that_mixture_meV_per_atom": 49}, "notes_on_the_results": {"notes": ["The magnetic order is undecided, since a rougher run with opposed spins, which are slight within the atomic spheres, ended near or below parallel spins and wasn't followed up. DFT often gives a metal weak moments that the real one lacks, so this one's may not be real."]}, "run_times": {"relaxation_and_ground_state": ["The learned potential PET-MAD, first guess at the structure, which DFT may not use (10 atoms): 10 s on 4 vCPUs (AMD EPYC).", "r²SCAN single point, 2 runs (10 atoms): 14 s (240 k-points, light settings) and 17 s (64 k-points, spin-polarised) on 4 vCPUs (AMD EPYC).", "r²SCAN single point, 13 runs: from 8 s (10 atoms, 540 k-points) to 70 s (20 atoms, 120 k-points, spin-polarised, light settings) on 16 vCPUs (AMD EPYC), summing to 5.6 min.", "r²SCAN relaxation, 2 runs (10 atoms, 240 k-points): 13 s (5 steps) and 33 s (spin-polarised, 6 steps) on 16 vCPUs (AMD EPYC).", "r²SCAN single point with band energies (10 atoms, 540 k-points, bands at 346 k-points, spin-polarised): 39 s on 16 vCPUs (AMD EPYC).", "Together these used 1.9 vCPU-hours."]}}